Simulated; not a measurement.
{"material": "Pm-3m FeNi₃(111) on R-3c InF₃(0001)", "family": "metals on semiconductors and insulators", "design": {"substrate": "InF3", "film": "FeNi3", "fit": 1}, "method": "One abrupt interface between two stoichiometric slabs in vacuum, at 0 K, with the film strained to the substrate. Indices are on the axes of each space group's standard setting. Each crystal was relaxed beforehand in r²SCAN+rVV10 in VASP. The learned potential PET-MAD ranked its faces and endings, and with D3 chose the arrangement, and but for magnetic metals and some other magnets set the film's thinning and inner displacements and each slab's far face, which DFT holds as they are. r²SCAN+rVV10 in our DFT code (PAW, 480 eV, dipole correction) relaxed up to 6 Å on each side of the interface, and the same atoms of each slab alone, for up to three pairs of endings. The values are those of the pair with the highest work of separation less the cost of its two cuts, which is the potential's less what the bare slabs gain in DFT. Band edges are those of the unstrained bulk crystals in HSE06, plus any spin–orbit shift from r²SCAN in VASP, lined up by the atoms' potentials in each slab's middle, and followed to the interface along any field there.", "check_against_measurements": {"summary": "The barriers were compared with published measurements on 249 pairs, whatever face was measured and with a pair's two barriers related by its measured gap, and were 0.45 eV off for electrons and 0.53 for holes (root mean square), with the largest misses on wide gaps. Their differences between two substrates under one metal beat predicting none, though for electrons only narrowly without the gaps of over 5 eV, but those between two metals on one substrate didn't: they were 0.44 eV off against 0.38, though 70% of those measured at 0.2 eV or more had the right sign. The works were compared with those of 62 pairs, mostly from liquid drops on ceramics or glass and then raised by 28% (the median by which the solid metals' calculated surface energies exceed their liquids' measured surface tensions), and were 0.76 J/m² too high on average, most of all on nitrides, SiC and diamond, and their differences were worse than predicting none (1.04 against 0.54 J/m²). The dipole is unchecked. Where two metals' barriers were calculated to differ by 0.65 eV or more, the measured difference was typically a third of that, so a ranking of metals is the calculation's, and may not hold in real contacts. The 25 electron barriers that were calculated at 0.6 eV or less, with 1.5 eV or more for holes, were 0.5 eV too low on average. About a fifth of the library was added after this comparison: most of its magnets, ordered alloys and semimetals, every crystal of over 24 atoms, and those with Pr, Nd or a noble gas. Eleven electron barriers with those metals, seven of them Cr's, were then 0.77 eV off, or 0.43 without Cr on BN, which was 2.2 eV too low. Three more were stopped unfinished.", "properties": {"electron barrier": {"bar": "missed, with an error in a change of substrate of 0.63 eV, against a bar of 0.40 and 1.31 for predicting no change", "least_change_taken_as_resolved": "0.65 eV"}, "hole barrier": {"bar": "missed, with an error in a change of substrate of 0.80 eV, against a bar of 0.40 and 1.71 for predicting no change", "least_change_taken_as_resolved": "0.8 eV"}}, "failed": {"a barrier's change between two metals on one substrate": "an error of 0.44 eV, against a bar of 0.40 and 0.38 for predicting no change", "work of separation": "an error in a change of 1.04 J/m², against a bar of 0.45 and 0.54 for predicting no change"}}, "known_limit": "Against measurements of liquid metals on crystals with a gap, this method's works of separation did worse than predicting no change. They are those of ideal, clean faces, and can be many times the measured ones, above all on diamond, SiC and nitrides. Our DFT code often warns that a k-mesh, which is shifted off Γ, lacks the crystal's symmetry. For 107 bulk crystals with that warning, the HSE06 gaps were within 0.1 eV of VASP's. Its effect on the slabs is untested.", "warnings": ["Nothing tests how far the two crystals would react in time, or whether this interface could be grown. Other faces, endings or oxygen contents can give very different values."], "caution": "Some of these results are doubtful; see the notes after them.", "substrate": {"formula": "InF3", "space_group": "R-3c", "lattice_lengths_A": [5.083, 5.083, 14.821], "face": "(0001)", "cells_in_the_ending": 2, "outer_planes_before_relaxing": "In, F₆ at 1.2 Å, In₂ at 2.5 Å", "on_the_relaxed_bare_face": "each element's outermost atom lies at a depth of 0.0 Å for F and 0.8 Å for In", "hse06_gap_eV": 6.44, "r2scan_rvv10_gap_without_spin_orbit_coupling_eV": 5.04, "spin_orbit_coupling_included": true, "bare_ionisation_energy_eV": 11.15, "bare_electron_affinity_eV": 4.71}, "film": {"formula": "FeNi3", "space_group": "Pm-3m", "lattice_lengths_A": [3.505, 3.505, 3.505], "face": "(111)", "cells_in_the_ending": 1, "outer_planes_before_relaxing": "FeNi₃, FeNi₃ at 2.0 Å", "on_the_relaxed_bare_face": "each element's outermost atom lies at a depth of 0.0 Å for Fe and 0.0 Å for Ni", "note": "The lattice lengths are the unstrained crystal's, and the bare levels the strained film's.", "bare_work_function_eV": 5.06}, "fit": "2 cells of FeNi₃(111) on 2 of InF₃(0001), with [10-1] along [11-20], in 44.7 Å² and 112 atoms; the film is strained by +2.5% and +2.5% in the plane and −2.8% along its normal", "values": {"electron_barrier_eV": 0.23, "hole_barrier_eV": 6.21, "work_of_separation_J_per_m2": 0.86, "shortest_distance_across_A": 1.92, "interface_dipole_eV": 0.12}, "standard_errors": {"electron_barrier_eV": 0.2, "hole_barrier_eV": 0.2, "interface_dipole_eV": 0.2}, "definitions": {"electron_barrier_eV": "The substrate's conduction edge less the Fermi level.", "hole_barrier_eV": "The Fermi level less the substrate's valence edge.", "work_of_separation_J_per_m2": "The energy to part the interface into two relaxed slabs, with the film still strained.", "shortest_distance_across_A": "The shortest distance between an atom of the substrate and one of the film.", "interface_dipole_eV": "How far joining raises the film's levels against the substrate's, from where a common vacuum level puts them.", "standard_errors": "Rough allowances for tied endings, a field in a slab, charge in r²SCAN's bands or a semimetal's gap on the k-mesh. They aren't statistical, and leave out the method's own error."}, "search": ["the learned potential PET-MAD, with D3's dispersion, relaxed 32 placings, and has a work of separation of 1.16 J/m² for this one", "InF₃(0001) is made neutral by a partly filled outer plane, and ends, before relaxing and in 2 cells of its face, in In, F₆ at 1.2 Å, In₂ at 2.5 Å", "FeNi₃ ends, before relaxing and in one cell of its face, in FeNi₃, FeNi₃ at 2.0 Å", "the potential has no spin, and was given Cr in place of Fe", "in the search, ferromagnetic FeNi₃ kept its bulk's structure throughout"], "other_endings": [], "bonding": "shortest distance across 1.92 Å (Fe–F, the film's atom first); contacts within 1.17 times their covalent radii and 0.7 Å of both atoms' shortest: Fe–F 4.5 per nm² at 1.92–2.15 Å, Ni–F 4.5 per nm² at 1.99–2.02 Å, Ni–In 6.7 per nm² at 2.53–2.79 Å", "structure": {"cell_A": [[-2.541, 4.402, 0.0], [-7.624, -4.402, 0.0], [0.0, 0.0, 43.2]], "symbols": "In F F F F F F In In F F F F F F In In F F F F F F In In F F F F F F In In F F F F F F In In F F F F F F In In F F F F F F In In F F F F F F In Fe Ni Ni Ni Fe Ni Ni Ni Fe Ni Ni Ni Fe Ni Ni Ni Fe Ni Ni Ni Fe Ni Ni Ni Fe Ni Ni Ni Fe Ni Ni Ni Fe Ni Ni Ni Fe Ni Ni Ni Fe Ni Ni Ni Fe Ni Ni Ni", "substrate_atoms": 64, "positions_from_the_learned_potential_A": [[-4.9, -2.67, 7.82], [-5.33, 1.79, 7.05], [-2.08, 1.09, 6.91], [-4.35, -0.77, 7.23], [-6.88, -2.54, 7.07], [-7.57, -0.06, 6.81], [-2.8, 3.58, 6.92], [-2.24, -0.78, 7.76], [-8.66, -1.65, 7.66], [-3.27, -0.03, 9.46], [-6.12, 1.4, 9.43], [-3.45, 3.02, 9.31], [-8.6, -0.09, 9.16], [-0.88, 1.47, 9.32], [-5.87, -1.54, 9.35], [-5.06, -0.01, 10.54], [-0.01, 0.02, 10.58], [-1.67, 0.04, 11.78], [-1.74, 2.93, 11.78], [-4.21, 1.43, 11.78], [-6.76, 0.04, 11.78], [-4.28, -1.47, 11.78], [-6.76, -2.97, 11.78], [-2.54, 1.47, 13.02], [-7.62, 1.47, 13.02], [-3.41, 2.9, 14.25], [-3.35, 0.0, 14.25], [-8.49, -2.9, 14.25], [-5.95, -1.5, 14.25], [-8.43, 0.0, 14.25], [-5.95, 1.5, 14.25], [-5.08, 2.93, 15.49], [-7.62, -1.47, 15.49], [-9.3, -1.43, 16.72], [-6.82, -2.93, 16.72], [-1.67, -0.04, 16.72], [-4.21, -1.43, 16.72], [-4.28, 1.47, 16.72], [-6.76, -0.04, 16.72], [-10.17, 0.0, 17.96], [-5.08, 0.0, 17.96], [-0.87, 1.43, 19.19], [-3.35, 2.93, 19.19], [-8.49, 0.04, 19.19], [-5.95, 1.43, 19.19], [-5.89, -1.47, 19.19], [-3.41, 0.04, 19.19], [-2.47, 1.42, 20.37], [-5.17, -2.92, 20.37], [-6.91, -2.66, 21.51], [-7.0, 0.43, 21.91], [-9.27, -1.49, 21.73], [-3.75, 1.42, 21.94], [-1.32, 0.13, 21.6], [-2.98, -1.45, 22.82], [-7.51, -1.27, 23.02], [-3.45, 3.2, 23.09], [-6.8, 0.17, 24.62], [-7.37, -2.49, 24.65], [-5.41, -1.33, 22.85], [-1.71, 0.11, 24.62], [-3.64, 1.84, 24.66], [-9.28, -0.6, 24.01], [-4.16, -1.13, 24.46], [-6.76, -2.8, 36.39], [-1.67, 1.6, 36.39], [-8.03, -0.6, 36.39], [-2.94, 3.8, 36.39], [-9.3, -1.34, 34.42], [-6.76, -1.34, 34.42], [-8.03, -3.54, 34.42], [-8.03, 0.87, 34.42], [-6.76, 0.13, 32.46], [-9.3, 0.13, 32.46], [-5.49, -2.07, 32.46], [-8.03, -2.07, 32.46], [-6.76, -2.8, 30.49], [-1.67, 1.6, 30.49], [-8.03, -0.6, 30.49], [-2.94, 3.8, 30.49], [-9.3, -1.34, 28.52], [-6.76, -1.34, 28.52], [-8.03, -3.54, 28.52], [-8.03, 0.87, 28.52], [-6.76, 0.13, 26.56], [-9.3, 0.13, 26.56], [-2.94, 2.33, 26.56], [-8.03, -2.07, 26.56], [-4.22, 1.6, 36.39], [-6.76, 1.6, 36.39], [-2.94, -0.6, 36.39], [-5.49, -0.6, 36.39], [-4.22, -1.34, 34.42], [-4.22, 3.07, 34.42], [-5.49, 0.87, 34.42], [-2.94, 0.87, 34.42], [-1.67, 0.13, 32.46], [-4.22, 0.13, 32.46], [-2.94, 2.33, 32.46], [-5.49, 2.33, 32.46], [-4.22, 1.6, 30.49], [-6.76, 1.6, 30.49], [-2.94, -0.6, 30.49], [-5.49, -0.6, 30.49], [-4.22, -1.34, 28.52], [-4.22, 3.07, 28.52], [-5.49, 0.87, 28.52], [-2.94, 0.87, 28.52], [-1.67, 0.13, 26.56], [-4.22, 0.13, 26.56], [-5.49, -2.07, 26.56], [-5.49, 2.33, 26.56]], "relaxed_positions_A": [[-4.9, -2.67, 7.82], [-5.33, 1.79, 7.05], [-2.08, 1.09, 6.91], [-4.35, -0.77, 7.23], [-6.88, -2.54, 7.07], [-7.57, -0.06, 6.81], [-2.8, 3.58, 6.92], [-2.24, -0.78, 7.76], [-8.66, -1.65, 7.66], [-3.27, -0.03, 9.46], [-6.12, 1.4, 9.43], [-3.45, 3.02, 9.31], [-8.6, -0.09, 9.16], [-0.88, 1.47, 9.32], [-5.87, -1.54, 9.35], [-5.06, -0.01, 10.54], [-0.01, 0.02, 10.58], [-1.67, 0.04, 11.78], [-1.74, 2.93, 11.78], [-4.21, 1.43, 11.78], [-6.76, 0.04, 11.78], [-4.28, -1.47, 11.78], [-6.76, -2.97, 11.78], [-2.54, 1.47, 13.02], [-7.62, 1.47, 13.02], [-3.41, 2.9, 14.25], [-3.35, 0.0, 14.25], [-8.49, -2.9, 14.25], [-5.95, -1.5, 14.25], [-8.43, 0.0, 14.25], [-5.95, 1.5, 14.25], [-5.08, 2.93, 15.49], [-7.62, -1.47, 15.49], [-9.3, -1.43, 16.72], [-6.82, -2.93, 16.72], [-1.67, -0.04, 16.72], [-4.21, -1.43, 16.72], [-4.28, 1.47, 16.72], [-6.76, -0.04, 16.72], [-10.17, 0.0, 17.96], [-5.08, 0.0, 17.96], [-0.87, 1.43, 19.19], [-3.35, 2.93, 19.19], [-8.49, 0.04, 19.19], [-5.95, 1.43, 19.19], [-5.89, -1.47, 19.19], [-3.41, 0.04, 19.19], [-2.47, 1.42, 20.4], [-5.19, -2.89, 20.45], [-7.01, -2.75, 21.42], [-6.81, 0.2, 21.64], [-9.27, -1.48, 21.69], [-3.78, 1.45, 21.93], [-1.39, 0.03, 21.51], [-2.96, -1.49, 22.94], [-7.47, -1.26, 22.97], [-3.43, 3.22, 23.11], [-6.68, 0.25, 24.35], [-7.53, -2.43, 24.61], [-5.38, -1.71, 22.78], [-1.65, 0.08, 24.6], [-3.41, 1.9, 24.68], [-9.22, -0.45, 23.9], [-4.2, -1.77, 24.53], [-6.74, -2.86, 36.5], [-1.65, 1.55, 36.5], [-8.01, -0.65, 36.5], [-2.92, 3.75, 36.5], [-9.28, -1.39, 34.53], [-6.74, -1.39, 34.53], [-8.01, -3.59, 34.53], [-8.01, 0.81, 34.53], [-6.74, 0.08, 32.56], [-9.28, 0.08, 32.56], [-5.47, -2.12, 32.56], [-8.01, -2.12, 32.56], [-6.74, -2.86, 30.55], [-1.65, 1.55, 30.55], [-8.02, -0.66, 30.56], [-2.92, 3.75, 30.56], [-9.28, -1.41, 28.49], [-6.76, -1.38, 28.57], [-8.02, -3.6, 28.53], [-8.01, 0.79, 28.57], [-6.73, 0.07, 26.49], [-9.25, 0.04, 26.58], [-2.99, 2.23, 26.6], [-7.95, -2.15, 26.56], [-4.19, 1.55, 36.5], [-6.74, 1.55, 36.5], [-2.92, -0.65, 36.5], [-5.47, -0.65, 36.5], [-4.19, -1.39, 34.53], [-4.19, 3.01, 34.53], [-5.47, 0.81, 34.53], [-2.92, 0.81, 34.53], [-1.65, 0.08, 32.56], [-4.19, 0.08, 32.56], [-2.92, 2.28, 32.56], [-5.47, 2.28, 32.56], [-4.2, 1.54, 30.57], [-6.75, 1.54, 30.58], [-2.92, -0.65, 30.58], [-5.49, -0.66, 30.59], [-4.21, -1.38, 28.63], [-4.18, 3.02, 28.59], [-5.48, 0.79, 28.62], [-2.91, 0.8, 28.57], [-1.66, 0.05, 26.51], [-4.22, 0.02, 26.68], [-5.45, -2.12, 26.71], [-5.5, 2.27, 26.74]], "largest_force_eV_per_A": 0.058}, "notes_on_the_results": {"warnings": ["InF₃'s bare levels, and so the dipole, are those of its partly filled plane, and may be far from a real surface's. So may the line-up, where the crystals hardly bond.", "The Fermi level has reached r²SCAN's own conduction band, whose carriers hold it back, so the barriers are less sure. The edges are read just behind the relaxed atoms.", "The joined cell has rearranged, moving an atom of F in InF₃ by 2.6 Å, and another search could end elsewhere.", "The crystals have begun to react or mix, and the values include that. These atoms have lost at least half of their shortest bonds to their own crystal, and are bonded to the other: 1 F of InF₃ (from In to Fe) and 1 F of InF₃ (from In to Ni).", "Alone, the slab of InF₃ has rearranged, moving an atom of In by 2.2 Å. Its bare levels are that slab's, and the work is measured against it.", "The calculated cell of InF₃ differs in shape from its measured one by over 5%, so the fit and the strains may not be the real crystal's."]}, "run_times": ["structure search with the learned potential PET-MAD and D3 (112 atoms): 284 s on 16 vCPUs (Intel Xeon).", "r²SCAN+rVV10 potentials and edges of a bulk crystal in our DFT code (8 atoms): 10 s on 16 vCPUs (AMD EPYC).", "HSE06 band edges of a bulk crystal in our DFT code (8 atoms): 8 s on 16 vCPUs (Intel Xeon).", "r²SCAN+rVV10 relaxation of a slab in our DFT code, 4 runs (48 to 112 atoms): 70 to 2,961 s each on 16 vCPUs (Intel Xeon).", "r²SCAN+rVV10 single point of a slab in our DFT code (112 atoms): 269 s on 60 vCPUs (Intel Xeon).", "r²SCAN+rVV10 single point of a slab in our DFT code, 2 runs (48 to 64 atoms): 69 to 107 s each on 16 vCPUs (Intel Xeon)."]}